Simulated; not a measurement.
{"formula": "Sb4Se3S3", "space_group": "P2_1/m", "property": "surface energy and band edges", "of": {"face": "(1 0 3)", "termination": "Se, with S (out of SbS2) at 0.13 Å, SbSe at 1.37 Å, 2 Sb at 1.54 Å, SbS (out of SbS2) at 2.18 Å and Se at 2.87 Å beneath it as cut"}, "method": {"name": "r²SCAN+rVV10 on a slab, with HSE06 for the band edges that are marked so", "program": "dft", "known_error": "In our tests on ten faces, ionisation energies were on average 0.4 eV off in HSE06 and 0.8 in r²SCAN, and up to 1.1 and 1.7 too low (MgO), and seven faces' affinities 0.3 and 0.4 eV off on average, and up to 0.9 and 1.2; the surface energy is untested."}, "notes": ["Layers, chains or molecules can stay where the learned potential left them, with forces under the limit, so the outer atoms' moves are unsure.", "The cut isn't flat, but goes round some atoms.", "The slab is bare and stoichiometric. A learned potential (PET-OMat) chose its cut and starting positions, from which r²SCAN+rVV10 relaxed it, with its middle held. A reconstruction may have been missed.", "The values leave out spin–orbit coupling.", "The remaining notes are on the crystal's structure and ground state.", "Without spin–orbit coupling, a narrow gap in r²SCAN+rVV10 of a compound of Sb, Te, Hg or Tl can be too wide as well as too narrow."], "values": {"surface_energy_J_per_m2": 0.26, "ionisation_energy_eV": 5.56, "electron_affinity_eV": 4.39, "ionisation_energy_hse06_eV": 5.76, "electron_affinity_hse06_eV": 4.22, "gap_at_face_eV": 1.17, "tensile_surface_stress_averaged_over_directions_N_per_m": 0.1, "outer_atoms_move_out_from_slab_middle_A": {"Se": -0.1}}, "structure": {"cell": {"a": 11.366, "b": 3.913, "c": 11.876, "beta": 91}, "sites": [["Sb", "2e", 0.0246, 0.25, 0.3555], ["Sb", "2e", 0.4655, 0.25, 0.858], ["Sb", "2e", 0.6762, 0.25, 0.5312], ["Sb", "2e", 0.8296, 0.25, 0.0269], ["Se", "2e", 0.443, 0.25, 0.3698], ["Se", "2e", 0.697, 0.25, 0.2094], ["Se", "2e", 0.817, 0.25, 0.7128], ["S", "2e", 0.0586, 0.25, 0.8836], ["S", "2e", 0.1237, 0.25, 0.5415], ["S", "2e", 0.3784, 0.25, 0.0462]], "relaxed_in": "r²SCAN+rVV10", "starting_structure": "an ordered model of a disordered alloy, made by putting other elements into a structure from the Materials Project or the Crystallography Open Database and relaxing it with the learned potential PET-OMat", "slab": {"atoms": 100, "thickness_A": 18.6, "surface_cell": {"a": 3.91, "b": 36.3, "gamma": 90.0}}}, "ground_state": {"method": "r²SCAN+rVV10", "program": "dft", "energy_above_hull_meV_per_atom": 1, "magnetic_order": "none"}, "notes_on_the_results": {"notes": ["The cut breaks only long contacts, 1.4 Sb–S (3.13 Å) and 1.4 Sb–Se (3.24 Å) per nm², for the two new faces together."]}, "run_times": {"this_property": ["The learned potential PET-OMat, first guess at the structure, which DFT may not use (20 atoms): 11 s on 4 vCPUs (Intel Xeon).", "The learned potential PET-OMat, screening and relaxations of candidate slabs, 3 runs (at most 128 atoms): from 62 s (1 face) to 5.7 min (14 faces) on 16 vCPUs (Intel Xeon), summing to 10 min.", "r²SCAN+rVV10 single point, 11 runs: from 9 s (20 atoms, 36 k-points) to 95 s (100 atoms, 6 k-points, cell with vacuum) on 16 vCPUs (AMD EPYC), summing to 5.7 min.", "r²SCAN+rVV10 single point, 2 runs (20 atoms, cell with vacuum): 26 s (8 k-points) and 33 s (12 k-points) on 4 vCPUs (AMD EPYC).", "r²SCAN+rVV10 relaxation in a fixed cell, 6 runs (cell with vacuum): from 26 s (20 atoms, 10 k-points, 5 steps) to 2.9 min (100 atoms, 5 k-points, 7 steps) on 16 vCPUs, summing to 7.9 min.", "r²SCAN+rVV10 single point with band energies, 4 runs: from 8 s (20 atoms, 36 k-points, bands at 1 k-point) to 3.4 min (100 atoms, 6 k-points, bands at 15 k-points, cell with vacuum) on 16 vCPUs (AMD EPYC), summing to 6.0 min.", "r²SCAN+rVV10 single point with band energies (20 atoms, 12 k-points, bands at 1 k-point): 15 s on 4 vCPUs (AMD EPYC).", "HSE06 single point with band energies (20 atoms, 36 k-points, bands at 5 k-points): 60 s on 32 vCPUs (Intel Xeon).", "HSE06 single point, 2 runs (cell with vacuum): 5.2 min (20 atoms, 8 k-points) and 59 min (40 atoms, 4 k-points) on 16 vCPUs (AMD EPYC).", "HSE06 single point (60 atoms, 4 k-points, cell with vacuum): 63 min on 32 vCPUs (Intel Xeon).", "Together these used 59 vCPU-hours.", "These runs were for 3 cuts of its faces together."]}}